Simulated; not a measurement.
{"material": "perovskite CaTiO₃ with 3 La for Ca and 3 Al for Ti in 8 formula units, with its cations in a quasi-random order, stress-free", "wanted": "its permittivity, soft modes and gap, as a capacitor's dielectric", "series": ["perovskite ATiO₃ with 3 La for A and 3 Al for Ti in 8 formula units, with its cations in a quasi-random order, stress-free: A changes", "perovskite CaTiO₃ with n times 1 La for Ca and 1 Al for Ti, with its cations in a quasi-random order, stress-free: the share changes", "perovskite CaTiO₃ with 3 M for Ca and 3 Al for Ti in 8 formula units, with its cations in a quasi-random order, stress-free: M changes"], "method": "Plane-wave PAW DFT in VASP 6.6.1 (a patched build, r10), at 0 K and without spin, in a neutral periodic cell, Ca₅La₃Ti₅Al₃O₂₄. It has a cutoff of 600 eV, mostly the GW potentials, a correction for Pulay stress, and 8 k-points, moved a quarter of a step off Γ. Its cations' order is the one in that cell whose pair correlations are nearest to a random alloy's. The learned potential PET-MAD searched for distortions from 34 shaken starts, and PBEsol relaxed its lowest 3 minima and went on from the lowest. As the cell repeats, its added La and Al atoms form endless sheets of sites under 4 Å apart. Each functional relaxed the atoms and the lattice itself, and went on downhill wherever a vibration at Γ was unstable, alone or with a strain, whose stiffness was taken from the learned potential. So only distortions with this cell's period were tried. Force constants are by central differences: along all 117 directions in PBEsol, and along the soft and polar ones (19 in r²SCAN+rVV10 and 19 in the LDA) in the others, with PBEsol's between the rest. Optical permittivities and Born charges are by perturbation theory, which VASP doesn't have for meta-GGAs. So each permittivity that is labelled r²SCAN+rVV10 has that functional's structure and forces, but PBEsol's optical part and Born charges on that structure. For fields of 1 MV/cm, the atoms are relaxed at fixed strain under the field's forces on their zero-field Born charges, with the symmetry that the field leaves. Gaps are on a finer mesh through Γ. A hybrid's is for the r²SCAN+rVV10 structure, as PBEsol's gap there plus the hybrid's change from it on a coarse mesh. The dielectric-dependent hybrid is PBE0 with its share of exact exchange set to 1 over PBEsol's mean optical permittivity there.", "definitions": "Permittivities are relative and at fixed strain, for one domain with classical ions at 0 K, and have no part from moving walls, hopping defects or carriers. a, b and c are the conventional axes of the ideal perovskite structure, as this cell deforms them. Where it shears them, values along a, b and c are along the three perpendicular directions that lie nearest to them. A mean is a third of the trace. A numerical range is for every force constant being 0.1 eV/Å² stiffer or softer, and a permittivity is given as over a value where a direction that carries a dipole is too flat to resolve. The permittivity between two fields is the change in electric displacement over the change in field, each applied to the relaxed cell. An axis's soft mode is the lowest transverse vibration that gives at least a tenth of the ions' permittivity along it, or else the one that gives most. Where several give about a tenth, a slight change in the forces can change which that is. A negative frequency is an imaginary one. A polar distortion is one that allows a polarisation which the ions on their ideal sites wouldn't, and may be only a dopant's off-centring. Shifts are from the nearest ideal sites, less the anions' mean shift. Their polarisation has no part from the electrons, and includes that of the atoms that move around a dopant or vacancy, which isn't ferroelectricity. Space groups hold within 0.012 Å, and coordinations are Hoppe's effective ones. A cell's framework is the bonds of the cations on Ti's sites, up to 1.3 times each one's mean length. The cell counts as its phase while it keeps most of the ideal framework's bonds, gains few others, and keeps roughly its shape, so it may be tilted, distorted, or rebuilt around a dopant.", "known_errors": ["Against measurements, where the first method is judged by marks that were set beforehand. In these checks alone, a cell with any polar distortion counts as having a 1/ε of 0, since none of the measured crystals is ferroelectric.", "1/ε of titanates and KTaO₃ at room temperature, in r²SCAN+rVV10, PBEsol and the LDA: 5 values are off by a mean 46%, 61% and 32%, or with signs −43%, −61% and −12% (mark 20%). That misses. Scored again afterwards, with each polar cell's own permittivity: 5 values are off by a mean 36%, 42% and 32%, or with signs −33%, −41% and −12%.", "1/ε of rutile, titanates and BaZrO₃ under 50 K, in r²SCAN+rVV10, PBEsol and the LDA: 6 values are off by a mean 32%, 49% and 31%, or with signs −27%, −49% and −2.7% (mark 20%). That misses.", "1/ε between undoped oxides or their axes, in r²SCAN+rVV10, PBEsol and the LDA: 20 changes are off by 23%, 24% and 26% of their mean size (mark 50%); the sign is right in 20, 20 and 20 of 20 (mark 80%). That passes. Scored again afterwards, with each polar cell's own permittivity: 20 changes are off by 24%, 26% and 26% of their mean size; the sign is right in 20, 19 and 20 of 20.", "1/ε with doping or alloying, in rutile, perovskites and MgO, where Al in rutile has only a sign, in r²SCAN+rVV10, PBEsol and the LDA: 7 changes are off by 132%, 122% and 136% of their mean size (mark 50%); the sign is right in 8, 5 and 7 of 10 (mark 80%). That misses. Scored again afterwards, with each polar cell's own permittivity: 7 changes are off by 62%, 72% and 63% of their mean size; the sign is right in 8, 6 and 7 of 10.", "Whether a crystal, alloy or strained film is ferroelectric when cold, in r²SCAN+rVV10, PBEsol and the LDA: it's right in 17, 15 and 17 of 19 (mark 80%). That passes.", "SrTiO₃'s permittivity between ±1 MV/cm at room temperature, from a fit that is probably extrapolated, and which of two directions in rutile a field lowers more, in r²SCAN+rVV10, PBEsol and the LDA: 1 value is off by 39%, 54% and 17%, or with signs 39%, 54% and 17% (mark 30%); the sign is right in 1, 1 and 1 of 1 (mark 100%). That misses.", "Undoped oxides' soft modes at room temperature, in r²SCAN+rVV10, PBEsol and the LDA: 11 values are off by a mean 17%, 27% and 15%, or with signs −14%, −27% and −9% (mark 15%). That misses.", "Undoped oxides' lattice constants at room temperature, in r²SCAN+rVV10, PBEsol and the LDA: 12 values are off by a mean 0.2%, 0.3% and 1.2%, or with signs −0.2%, −0.3% and −1.2% (mark 0.5%). That passes.", "Undoped oxides' optical permittivity, which for the first method is PBEsol's on its structure, in r²SCAN+rVV10, PBEsol and the LDA: 7 values are off by a mean 15%, 16% and 15%, or with signs 15%, 16% and 15% (mark 10%). That misses.", "Undoped oxides' gaps, mostly optical ones, in HSE06, the dielectric-dependent hybrid, r²SCAN+rVV10, PBEsol and the LDA: 18 values are off by a mean 8%, 6%, 29%, 42% and 40%, or with signs −2.6%, 3.0%, −29%, −42% and −40% (mark 10%); 11 changes are off by 38%, 20%, 38%, 48% and 43% of their mean size (mark 50%); the sign is right in 10, 11, 10, 9 and 10 of 11 (mark 80%). That passes.", "Undoped CaTiO₃'s permittivity in r²SCAN+rVV10 is about 290 to 590 along its axes, against a measured 170 at room temperature (quoted by Železný and others).", "A ferroelectric cell's permittivity is that of one frozen domain. So a dopant or strain that makes it more polar can lower it here, and yet raise it at room temperature, by bringing the Curie point nearer. No such permittivity has a check against measurements.", "A finer k-mesh moved a soft mode's force constant by up to 0.1 eV/Å² in rutile, anatase and SrTiO₃, which is about 3% of a permittivity of 100, and 30% of one of 1,000. Equivalent axes can differ by as much. Four cases were repeated whole on finer meshes, which moved their gaps by under 1%.", "In the first 63 repeats in Quantum ESPRESSO, with other potentials, PBEsol's 1/ε differed by a median 3%. Soft crystals differed more: KTaO₃'s permittivity was about 330 here and 2,500 there, and BaO's 109 and 75.", "A doped cell is one arrangement, and not an average over them. So the arrangement, and the cell's shape, can decide the sign of a change, and of a trend with the share.", "The learned potential slightly favours polar forms. Of the first 135 cells that were searched again from another seed, two ended lower, by 1 and 4 meV per formula unit. "], "doubts": ["Some of these results are doubtful; see the notes after them."], "static_permittivity_along_a_b_c": {"r²SCAN+rVV10": [77.2, 71.2, 42.8], "PBEsol": [74.9, 80.6, 45.9], "LDA": [72.6, 60.7, 40.3]}, "mean_static_permittivity": {"r²SCAN+rVV10": 63.7, "PBEsol": 67.1, "LDA": 57.9}, "principal_static_permittivities": {"r²SCAN+rVV10": [42.3, 67.4, 81.6], "PBEsol": [45.4, 70.2, 85.8], "LDA": [39.7, 58.7, 75.3]}, "optical_permittivity_along_a_b_c": {"PBEsol on the r²SCAN+rVV10 structure": [5.55, 5.49, 5.37], "PBEsol": [5.51, 5.47, 5.35], "LDA": [5.55, 5.49, 5.37]}, "along b (the most polarisable axis in PBEsol)": {"static_permittivity's_numerical_range": {"r²SCAN+rVV10": [68.1, 74.8], "PBEsol": [76.5, 85.4], "LDA": [58.5, 63.2]}, "permittivity_between_fields_of_±1_MV_per_cm": {"r²SCAN+rVV10": 66.4, "PBEsol": 71.7, "LDA": 58.3}, "polarisation_gained_in_each_field_uC_per_cm2": {"r²SCAN+rVV10": [5.71, 5.88], "PBEsol": [6.17, 6.36], "LDA": [5.06, 5.1]}, "energy_stored_in_each_field_J_per_cm3": {"r²SCAN+rVV10": [2.75, 2.85], "PBEsol": [2.92, 3.02], "LDA": [2.48, 2.49]}}, "soft_mode_along_a_b_c_per_cm": {"r²SCAN+rVV10": [161, 122, 148], "PBEsol": [156, 112, 143], "LDA": [165, 127, 149]}, "its_share_of_the_ions'_permittivity": {"r²SCAN+rVV10": [0.22, 0.16, 0.08], "PBEsol": [0.2, 0.24, 0.11], "LDA": [0.19, 0.16, 0.1]}, "the_cell's_lowest_and_highest_optical_vibration_per_cm": {"PBEsol": [80, 797]}, "gap_eV": {"r²SCAN+rVV10": 2.52, "PBEsol": 2.2, "LDA": 2.17, "HSE06": 3.68, "dielectric-dependent hybrid": 3.82}, "dielectric-dependent_hybrid's_share_of_exact_exchange": 0.183, "space_group": {"r²SCAN+rVV10": "P1, with a polar distortion", "PBEsol": "P1, with a polar distortion", "LDA": "P1, with a polar distortion"}, "a_b_c_A": {"r²SCAN+rVV10": [3.807, 3.798, 3.815], "PBEsol": [3.806, 3.794, 3.81], "LDA": [3.77, 3.761, 3.777]}, "angles_deg": {"r²SCAN+rVV10": [90.0, 90.1, 90.0], "PBEsol": [90.0, 90.2, 90.0], "LDA": [90.0, 90.2, 90.0]}, "volume_per_formula_unit_A3": {"r²SCAN+rVV10": 55.17, "PBEsol": 55.03, "LDA": 53.54}, "mean_polar_shift_of_Ti_along_a_b_c_A": {"r²SCAN+rVV10": [0.024, 0.0, -0.047], "PBEsol": [0.029, 0.0, -0.044], "LDA": [0.016, 0.0, -0.043]}, "polarisation_of_the_ions'_shifts_by_formal_charges_uC_per_cm2": {"r²SCAN+rVV10": 4.9, "PBEsol": 5.5, "LDA": 4.0}, "mean_angle_at_the_anions_that_join_octahedra_deg": {"r²SCAN+rVV10": 160.6, "PBEsol": 159.3, "LDA": 159.2}, "what_explains_them_in_r²SCAN+rVV10": {"by_element": {"Ca": {"mean_bond_A": 2.54, "shortest_bond_A": 2.37, "coordination": 8.8, "largest_shift_A": 0.25, "mean_PBEsol_born_charge_along_a_b_c_e": [2.52, 2.55, 2.72]}, "La": {"mean_bond_A": 2.586, "shortest_bond_A": 2.416, "coordination": 9.7, "largest_shift_A": 0.16, "mean_PBEsol_born_charge_along_a_b_c_e": [4.35, 4.16, 4.03]}, "Ti": {"mean_bond_A": 1.942, "shortest_bond_A": 1.866, "coordination": 5.9, "largest_shift_A": 0.1, "mean_PBEsol_born_charge_along_a_b_c_e": [6.43, 6.37, 5.72]}, "Al": {"mean_bond_A": 1.908, "shortest_bond_A": 1.881, "coordination": 6.0, "largest_shift_A": 0.05, "mean_PBEsol_born_charge_along_a_b_c_e": [3.24, 3.25, 3.79]}, "O": {"largest_shift_A": 0.5, "mean_PBEsol_born_charge_along_a_b_c_e": [-2.82, -2.79, -2.74]}}, "framework's_bonds": {"ideal": 48, "lost": 0, "new": 0}, "valence_edge": {"over_the_mean_potential_at_the_oxygen_cores_eV": 122.24, "elements'_shares": {"O": 0.96}}, "conduction_edge": {"over_the_mean_potential_at_the_oxygen_cores_eV": 124.76, "elements'_shares": {"Ti": 0.94}}}, "changes": {"from": "perovskite CaTiO₃, stress-free", "1000 over the mean static permittivity": {"r²SCAN+rVV10": 13.7, "PBEsol": 14.7, "LDA": 12.1, "methods_agree_on_the_sign": "yes", "note": "In PBEsol this change is only an estimate, since a direction in the cell that it's compared with is too flat to resolve. With a force constant of 0.02 eV/Å² there, 1000 over that cell's permittivity is 0.2, but it could be from 0 to 0.9."}, "the permittivity between fields of ±1 MV/cm along the most polarisable axis": {"r²SCAN+rVV10": -124.6, "PBEsol": -136.3, "LDA": -90.7, "methods_agree_on_the_sign": "yes"}, "the gap, in eV": {"r²SCAN+rVV10": -0.32, "PBEsol": -0.23, "LDA": -0.25, "HSE06": -0.29, "dielectric-dependent hybrid": -0.04, "methods_agree_on_the_sign": "yes"}}, "r²SCAN+rVV10_structure": {"cell_A": [[7.615, -0.001, -0.007], [-0.001, 7.596, 0.003], [-0.007, 0.003, 7.631]], "fractional_positions": {"Ca": "0.9866 0.0077 0.9902; 0.9871 0.0046 0.5272; 0.0004 0.4951 0.9737; 0.4894 0.0068 0.9916; 0.5207 0.4941 0.9776", "La": "0.0069 0.4950 0.5069; 0.5034 0.0038 0.5208; 0.5141 0.4964 0.5033", "Ti": "0.2482 0.2479 0.2392; 0.2513 0.7506 0.2437; 0.2486 0.7518 0.7583; 0.7545 0.2459 0.2412; 0.7578 0.7533 0.2411", "Al": "0.2495 0.2495 0.7536; 0.7536 0.2474 0.7546; 0.7525 0.7530 0.7553", "O": "0.2294 0.2136 0.9977; 0.9981 0.1975 0.2745; 0.3026 0.9989 0.2739; 0.2683 0.2835 0.5019; 0.0019 0.2648 0.7325; 0.2395 0.0028 0.7150; 0.2123 0.7911 0.0016; 0.9973 0.7977 0.2895; 0.1904 0.4997 0.2222; 0.2786 0.7159 0.4994; 0.9981 0.7358 0.7201; 0.2624 0.4984 0.7844; 0.7749 0.2725 0.9990; 0.4981 0.2980 0.2301; 0.6967 0.9993 0.2234; 0.7323 0.2319 0.5033; 0.5007 0.2364 0.7685; 0.7660 0.9999 0.7693; 0.7873 0.7278 0.9996; 0.4955 0.6986 0.2184; 0.7874 0.4991 0.2778; 0.7170 0.7674 0.5038; 0.5029 0.7658 0.7821; 0.7379 0.5006 0.7337"}}, "notes_on_the_results": {"doubts": ["In r²SCAN+rVV10, PBEsol and the LDA the cell is polar, so its permittivity may be a frozen ferroelectric's, and far from that at room temperature."]}, "run_times": ["a search with the learned potential PET-MAD, 3 runs (20 to 40 atoms): 93 to 254 s each on 16 vCPUs (AMD EPYC).", "PBEsol relaxation in VASP, 4 runs (40 atoms): 297 to 1,097 s each on 32 vCPUs (AMD EPYC).", "a relaxation in VASP, with no result, 2 runs: 1,118 to 1,283 s each on 32 vCPUs (AMD EPYC).", "PBEsol forces on displaced atoms in VASP, 13 runs (40 atoms): 1,042 to 2,196 s each on 32 vCPUs (AMD EPYC, Intel Xeon).", "r²SCAN+rVV10 relaxation in VASP (40 atoms): 1,360 s on 32 vCPUs (AMD EPYC).", "PBEsol permittivity and Born charges by perturbation theory in VASP, 2 runs (40 atoms): 1,267 to 3,027 s each on 32 vCPUs (AMD EPYC).", "r²SCAN+rVV10 forces on displaced atoms in VASP, 8 runs (40 atoms): 656 to 2,067 s each on 32 vCPUs (AMD EPYC, Intel Xeon).", "r²SCAN+rVV10 relaxation under constant forces in VASP, 2 runs (40 atoms): 1,102 to 1,480 s each on 32 vCPUs (AMD EPYC).", "r²SCAN+rVV10 levels on a fine mesh in VASP (40 atoms): 1,498 s on 32 vCPUs (AMD EPYC).", "PBEsol relaxation under constant forces in VASP, 2 runs (40 atoms): 460 to 472 s each on 32 vCPUs (AMD EPYC).", "PBEsol levels on a fine mesh in VASP, 2 runs (40 atoms): 559 to 615 s each on 32 vCPUs (AMD EPYC).", "LDA relaxation in VASP (40 atoms): 527 s on 32 vCPUs (AMD EPYC).", "LDA forces on displaced atoms in VASP, 3 runs (40 atoms): 435 to 1,631 s each on 32 vCPUs (AMD EPYC, Intel Xeon).", "LDA permittivity and Born charges by perturbation theory in VASP (40 atoms): 1,248 s on 32 vCPUs (Intel Xeon).", "LDA relaxation under constant forces in VASP, 2 runs (40 atoms): 282 to 364 s each on 32 vCPUs (AMD EPYC).", "LDA levels on a fine mesh in VASP (40 atoms): 375 s on 32 vCPUs (AMD EPYC).", "HSE06 single point in VASP, 3 runs (20 to 40 atoms): 255 to 911 s each on 32 vCPUs (AMD EPYC).", "dielectric-dependent hybrid single point in VASP (40 atoms): 860 s on 32 vCPUs (AMD EPYC).", "PBEsol relaxation in VASP, 6 runs (20 atoms): 97 to 380 s each on 16 vCPUs (AMD EPYC, Intel Xeon).", "PBEsol forces on displaced atoms in VASP, 4 runs (20 atoms): 582 to 889 s each on 16 vCPUs (AMD EPYC, Intel Xeon).", "r²SCAN+rVV10 relaxation in VASP, 2 runs (20 atoms): 630 to 671 s each on 16 vCPUs (AMD EPYC).", "PBEsol permittivity and Born charges by perturbation theory in VASP, 2 runs (20 atoms): 805 to 872 s each on 16 vCPUs (AMD EPYC).", "r²SCAN+rVV10 forces on displaced atoms in VASP, 5 runs (20 atoms): 498 to 1,066 s each on 16 vCPUs (AMD EPYC, Intel Xeon).", "LDA relaxation in VASP, 2 runs (20 atoms): 141 to 229 s each on 16 vCPUs (AMD EPYC).", "LDA forces on displaced atoms in VASP, 3 runs (20 atoms): 151 to 623 s each on 16 vCPUs (AMD EPYC).", "PBEsol levels on a fine mesh in VASP, 2 runs (20 atoms): 107 to 130 s each on 16 vCPUs (AMD EPYC, Intel Xeon)."]}